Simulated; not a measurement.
{"formula": "MgNi9Ge2", "space_group": "P4/mmm", "property": "optical response and colour of a metal", "method": {"name": "r²SCAN", "program": "dft", "known_error": "In our tests on 21 metals, its reflectance near 633 nm missed the measured one by 4 percentage points in the median, but by 19 to 28 in copper, TiN and AuAl₂, and in an earlier test by 38 in VN."}, "notes": ["The spectrum is that of independent particles, without local fields or spin–orbit coupling. The free electrons' damping isn't calculated, but taken as 0.1 eV. The transitions between bands are smeared by 0.1 eV, and their lifetimes, which would smooth peaks and dips, are left out.", "A reflectance is a flat surface's at normal incidence, and the colour is that of its mirror reflection in daylight. They and ε are means over polarisations. The film is free-standing and has that mean ε, and the sunlight is AM1.5G. The sphere is far smaller than the wavelength, and a value for a range is a mean over photon energy.", "These are the figures of the magnetic order that is given, and can change much with that order. The plasma energy and colour can be far off if the moments are false.", "The lowest plasmon is taken as the first energy at which ε₁ rises through zero with an ε₂ under 2, or under 5 if that zero is sharp. The strongest peak of energy loss can lie far higher. Over 8 eV ε₁ often grazes zero, so the plasmon can be many eV wide, and another zero could have counted. Its energy hasn't been tested against measurement.", "The remaining notes are on the crystal's structure and ground state.", "r²SCAN can give a metal moments that are too large, or that the real one lacks, and can choose the wrong order."], "caution": "The crystal's structure or ground state is in some doubt; see the notes after the results.", "values": {"unscreened_plasma_energy_of_free_electrons_eV": 2.85, "least_unscreened_plasma_energy_over_polarisations_eV": 2.54, "polarisation_of_plasmon_and_onset": "across c", "lowest_plasmon_eV": 17.51, "interband_onset_eV": null, "reflectance_percent": {"450 nm": 62, "550 nm": 67, "633 nm": 67, "650 nm": 68}, "permittivity_at_633_nm": {"ε1": -12, "ε2": 27}, "interband_ε2": {"0.5 eV": 46, "0.75 eV": 72, "1 eV": 67, "1.25 eV": 58, "1.5 eV": 44, "2 eV": 26, "3 eV": 9.5, "5 eV": 8.8}, "plasmonic_quality_−ε1/ε2_at_633_nm": 0.44, "colour_CIELAB": {"L*": 85, "a*": -2, "b*": 4, "C*": 5}, "sunlight_absorbed_by_an_opaque_piece_percent": 33, "daylight_through_a_10_nm_film_percent": 19, "width_of_hyperbolic_range_eV": 0.0, "absorption_of_a_small_sphere_in_water_um2_per_um3": {"400 to 700 nm": 16, "700 to 1350 nm": 2.9}, "mean_interband_ε2_from_800_to_2500_nm": 60}, "structure": {"cell": {"a": 3.56, "c": 10.66}, "sites": [["Mg", "1a", 0, 0, 0], ["Ni", "1c", 0.5, 0.5, 0], ["Ni", "2e", 0, 0.5, 0.5], ["Ni", "2h", 0.5, 0.5, 0.3376], ["Ni", "4i", 0, 0.5, 0.1732], ["Ge", "2g", 0, 0, 0.3334]], "relaxed_in": "r²SCAN", "starting_structure": "a calculated one from the Alexandria database"}, "ground_state": {"method": "r²SCAN", "program": "dft", "energy_above_hull_meV_per_atom": 39, "magnetic_order": "ferromagnetic", "kind_of_order_is_decided_in_this_method": false}, "notes_on_the_results": {"notes": ["The free electrons' plasma energy is 2.85 eV (3.0 across c and 2.5 along c). The plasmon is given for light polarised across c, where the crystal conducts best. That polarisation's ε₁ first rises through zero at 0.38 eV, but with an ε₂ of 55 that is too damped to count as a plasmon. The lowest zero that is sharp, or has little loss, is the plasmon at 17.51 eV.", "Up to 8 eV, the mean ε₂ of the transitions between bands has local peaks of 71 at 0.8 eV and 9.4 at 5.2 eV. For light polarised across c, the ε₂ of the transitions between bands is already over 1 at 0.3 eV, the lowest energy that is looked at, so no onset is given. A clear window, in which it stays under 1 just above the plasmon, is looked for only where the plasmon lies under 5 eV.", "Between 0.5 and 5 eV, a small sphere of it in water absorbs with its most prominent peak at 3.55 eV, where its cross-section for each volume is 54 μm² per μm³ and ε is −1.9 + 6.6i. The sphere's plasmon needs ε₁ near −3.5 and a small ε₂.", "From 1.13 eV to 1.25 eV, ε₁ is negative for one polarisation and positive for another, and that is the widest of several such stretches. But to count as hyperbolic it has to be larger in size than ε₂ in both, and no such range is 0.05 eV wide. Within that stretch it comes nearest at 1.21 eV, where ε is 2.9 + 59i across c and −3.0 + 58i along c.", "The remaining notes are on the crystal's structure and ground state.", "The magnetic order is undecided, since the lowest states are too close to rank with confidence."]}, "run_times": {"this_property": ["r²SCAN single point with independent-particle optics (12 atoms, 784 k-points, 196-point k-mesh for the optics, 195 bands, k·p interpolation between the k-points, spin-polarised): 47 s on 16 vCPUs (AMD EPYC)."]}}